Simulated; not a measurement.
{"formula": "CaIn2Bi3", "space_group": "C2/c", "property": "optical response and colour of a metal", "method": {"name": "r²SCAN+rVV10", "program": "dft", "known_error": "In our tests on 21 metals, its reflectance near 633 nm missed the measured one by 4 percentage points in the median, but by 19 to 28 in copper, TiN and AuAl₂, and in an earlier test by 38 in VN."}, "notes": ["The spectrum is that of independent particles, without local fields or spin–orbit coupling. The free electrons' damping isn't calculated, but taken as 0.1 eV. The transitions between bands are smeared by 0.1 eV, and their lifetimes, which would smooth peaks and dips, are left out.", "A reflectance is a flat surface's at normal incidence, and the colour is that of its mirror reflection in daylight. They and ε are means over polarisations. The film is free-standing and has that mean ε, and the sunlight is AM1.5G. The sphere is far smaller than the wavelength, and a value for a range is a mean over photon energy.", "The lowest plasmon is taken as the first energy at which ε₁ rises through zero with an ε₂ under 2, or under 5 if that zero is sharp. The strongest peak of energy loss can lie far higher. Over 8 eV ε₁ often grazes zero, so the plasmon can be many eV wide, and another zero could have counted. Its energy hasn't been tested against measurement."], "structure": {"cell": {"a": 16.62, "b": 6.413, "c": 6.681, "beta": 101.37}, "sites": [["Ca", "4e", 0, 0.2085, 0.25], ["In", "8f", 0.1611, 0.4948, 0.0789], ["Bi", "4e", 0, 0.707, 0.25], ["Bi", "8f", 0.1659, 0.0056, 0.5839]], "relaxed_in": "r²SCAN+rVV10", "starting_structure": "a calculated one from the Alexandria database"}, "values": {"unscreened_plasma_energy_of_free_electrons_eV": 4.69, "least_unscreened_plasma_energy_over_polarisations_eV": 4.45, "polarisation_of_plasmon_and_onset": "none, as they are those of the mean ε", "lowest_plasmon_eV": 12.97, "interband_onset_eV": null, "reflectance_percent": {"450 nm": 70, "550 nm": 73, "633 nm": 75, "650 nm": 75}, "permittivity_at_633_nm": {"ε1": -20, "ε2": 21}, "interband_ε2": {"0.5 eV": 144, "0.75 eV": 106, "1 eV": 69, "1.25 eV": 48, "1.5 eV": 34, "2 eV": 21, "3 eV": 10, "5 eV": 4.5}, "plasmonic_quality_−ε1/ε2_at_633_nm": 0.91, "colour_CIELAB": {"L*": 88, "a*": 0, "b*": 2, "C*": 2}, "sunlight_absorbed_by_an_opaque_piece_percent": 24, "daylight_through_a_10_nm_film_percent": 19, "width_of_hyperbolic_range_eV": 0.0, "absorption_of_a_small_sphere_in_water_um2_per_um3": {"400 to 700 nm": 12, "700 to 1350 nm": 2.5}, "mean_interband_ε2_from_800_to_2500_nm": 75}, "ground_state": {"method": "r²SCAN+rVV10", "program": "dft", "energy_above_hull_meV_per_atom": 88, "magnetic_order": "none"}, "notes_on_the_results": {"notes": ["The free electrons' plasma energy is 4.69 eV (4.9 at 17° from c, 4.7 along b and 4.5 at 28° from a). With the transitions between bands, the lowest plasmon lies at 12.97 eV, where the mean ε₁ rises through zero and ε₂, with the free electrons' part, is 0.45.", "The mean ε₂ of the transitions between bands is already over 1 at 0.3 eV, the lowest energy that is looked at, so no onset is given. A clear window, in which it stays under 1 just above the plasmon, is looked for only where the plasmon lies under 5 eV.", "At 633 nm, depending on the polarisation, the reflectance runs from 74 to 77%, a contrast of 3 points.", "The absorption of a small sphere of it in water has no strong, clear peak between 0.5 and 5 eV, but rises to 108 μm² per μm³ by 5 eV. The sphere's plasmon needs ε₁ near −3.5 and a small ε₂."]}, "run_times": {"this_property": ["r²SCAN+rVV10 single point with independent-particle optics (12 atoms, 192 k-points, 189 bands, k·p interpolation between the k-points): 47 s on 16 vCPUs (AMD EPYC)."]}}